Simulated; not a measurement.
{"formula": "TbMn2O5", "space_group": "Pbam", "property": "electronic permittivity and Born charges", "method": {"name": "HSE06 perturbation theory, with the ions held, on the structure from r²SCAN+U (U = 1.7 eV on Mn), in its magnetic order and averaged over that order's domains", "program": "our DFT code", "known_error": "In our tests of HSE06 on 15 magnetic insulators, beside four in which it gave no value or didn't finish, the electronic permittivity was typically 6% from the measured one, and no crystal's mean error was much over 10%, except in two compounds of Eu, whose values were 20 and 51% too high, but no tested crystal had 4f in the core."}, "notes": ["The indices and the reflectance, at normal incidence, hold well below the gap and above the vibrations, and the polarisability is by Clausius and Mossotti's relation. A single permittivity is a mean over directions, and the single index and the reflectance follow from the mean electronic permittivity. The principal indices are listed lowest first, and the birefringence is their spread.", "Tensors have x along a and y in the plane of a and b, and a Born tensor is that of the atom at its site's listed position, with a row for each direction of the field. An element's sites are numbered in the structure's order.", "The structure's stability wasn't tested in HSE06.", "The remaining notes are on the crystal's structure and ground state.", "Tb is calculated as trivalent, with its 4f electrons held in the core, so their moment and levels are left out. Its PAW file is pslibrary's, regenerated with an added f projector that was set by agreement with VASP.", "Tb's filled 4f level can really lie above the anions' bands, and narrow the gap greatly.", "In our tests on oxides, the gap in r²SCAN with a U missed measured ones by 0.5 eV on average, and was about as often too wide as too narrow.", "r²SCAN+U can choose the wrong magnetic order, or give one to a crystal that really has none."], "caution": "Some of these results are doubtful; see the notes after them.", "values": {"electronic_permittivity": 5.31, "refractive_index": 2.3, "principal_refractive_indices": [2.114, 2.37, 2.42], "birefringence": 0.306, "reflectance_below_the_gap": 0.156, "electronic_polarisability_Å3_per_formula_unit": 12.4, "electronic_permittivity_tensor": [[4.47, 0, 0], [0, 5.62, 0], [0, 0, 5.85]], "born_charges_e": [{"site": "Tb", "mean": 4.03, "tensor": [[4.24, 0.56, 0], [0.3, 3.87, 0], [0, 0, 3.97]]}, {"site": "Mn1", "mean": 4.14, "tensor": [[2.45, -0.45, 0], [-0.62, 4.13, 0], [0, 0, 5.85]]}, {"site": "Mn2", "mean": 3.27, "tensor": [[2.46, 0.08, 0], [0.36, 4.13, 0], [0, 0, 3.21]]}, {"site": "O1", "mean": -2.35, "tensor": [[-1.6, -0.09, 0], [-0.16, -2.85, 0], [0, 0, -2.61]]}, {"site": "O2", "mean": -2.41, "tensor": [[-1.82, -0.17, 0], [-0.08, -2.06, 0], [0, 0, -3.36]]}, {"site": "O3", "mean": -2.15, "tensor": [[-2.21, -0.65, 0], [-0.7, -1.22, 0], [0, 0, -3.03]]}, {"site": "O4", "mean": -2.26, "tensor": [[-1.76, 0.36, 0.09], [0.38, -3.0, 0.62], [0.25, 0.48, -2.01]]}]}, "structure": {"cell": {"a": 7.279, "b": 8.51, "c": 5.69}, "sites": [["Tb", "4g", 0.1375, 0.3285, 0], ["Mn", "4e", 0, 0, 0.255], ["Mn", "4h", 0.0872, 0.6506, 0.5], ["O", "4f", 0, 0.5, 0.2721], ["O", "4g", 0.1622, 0.0553, 0], ["O", "4h", 0.1515, 0.0668, 0.5], ["O", "8i", 0.1043, 0.7939, 0.2433]], "relaxed_in": "r²SCAN+U (U = 1.7 eV on Mn)", "starting_structure": "a calculated one from the Materials Project"}, "ground_state": {"method": "r²SCAN+U", "program": "our DFT code", "energy_above_hull_meV_per_atom": 0, "magnetic_order_without_4f_moments": "antiferromagnetic"}, "notes_on_the_results": {"notes": ["The field's k-mesh was a little too coarse. So HSE06's response is corrected by half of the change that PBEsol+U shows from that mesh to a converged one, since HSE06's electronic permittivity changed by about that share in our tests. Uncorrected, the mean electronic permittivity is 5.30."]}, "run_times": {"this_property": ["Our DFT code, HSE06 single point (64 atoms, 9 k-points, spin-polarised): 26 min on 16 vCPUs (Intel Xeon).", "Our DFT code, HSE06 DFPT permittivity and Born charges with their ground state (64 atoms, 9 k-points, spin-polarised): 3.6 h on 32 vCPUs (Intel Xeon).", "Our DFT code, PBEsol+U single point, 2 runs (64 atoms, 12 k-points, spin-polarised): 8.4 to 9.2 min each on 4 vCPUs (Intel Xeon).", "Our DFT code, PBEsol+U single point (64 atoms, 64 k-points, spin-polarised): 5.1 min on 16 vCPUs (Intel Xeon).", "Our DFT code, PBEsol+U search for the lowest filling of the orbitals (64 atoms, 6 k-points, spin-polarised, light settings): 2.9 min on 4 vCPUs (Intel Xeon).", "Our DFT code, PBEsol+U single point with band energies, 2 runs (64 atoms, 64 k-points, spin-polarised): 6.9 min (bands at 23 k-points) and 11 min (bands at 33 k-points) on 16 vCPUs (Intel Xeon).", "Our DFT code, PBEsol+U DFPT permittivity and Born charges with their ground state (64 atoms, 9 k-points, spin-polarised): 19 min on 16 vCPUs (Intel Xeon).", "Our DFT code, PBEsol+U DFPT permittivity and Born charges with their ground state (64 atoms, 24 k-points, 96-point k-mesh for the field's response in a reduced basis, spin-polarised): 27 min on 32 vCPUs (Intel Xeon).", "Together these used 151 vCPU-hours."]}}